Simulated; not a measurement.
{"formula": "HfGeSi", "space_group": "Cmcm", "property": "plasma frequency and Fermi velocity", "method": {"name": "r²SCAN", "program": "The DFT code and BoltzTraP2 26.3.1", "known_error": "In our tests on 28 metals, its plasma frequencies missed the measured ones by 13% in the median and were mostly too high, most of all in the magnets Fe and FeSn, at 1.7 and 2.6 times the measured."}, "notes": ["BoltzTraP2 interpolated the bands from 2290 irreducible k-points. The sums over the Fermi surface are at 300 K, without spin–orbit coupling. The plasma frequency is Drude's, unscreened. All electrons are taken to have one mean free path λ, which isn't calculated. Correlations that make electrons heavier are left out."], "values": {"plasma_frequency_eV": 4.07, "rms_fermi_velocity_1e5_m_per_s": 7.05, "resistivity_times_mean_free_path_1e-16_ohm_m2": 22.0, "lowest_plasma_frequency_eV": 2.53, "highest_plasma_frequency_eV": 4.76, "resistivity_times_mean_free_path_along_best_axis_1e-16_ohm_m2": 16.7, "resistivity_times_mean_free_path_along_worst_axis_1e-16_ohm_m2": 44.5}, "structure": {"cell": {"a": 3.71, "b": 14.933, "c": 3.69}, "sites": [["Hf", "4c", 0, 0.11, 0.25], ["Ge", "4c", 0, 0.4406, 0.25], ["Si", "4c", 0, 0.7497, 0.25]], "relaxed_in": "r²SCAN", "starting_structure": "a calculated one from the Alexandria database"}, "ground_state": {"method": "r²SCAN", "program": "dft", "energy_above_hull_meV_per_atom": 61, "magnetic_order": "none"}, "notes_on_the_results": {"notes": ["The plasma frequency is 4.76 eV along c, 4.54 along a and 2.53 along b, with a root mean square of 4.07. On their own k-mesh, these sums have 0.22 states per eV and atom at the Fermi level.", "The resistivity times λ is 16.7 × 10⁻¹⁶ Ω m² along c, 18.5 along a and 44.5 along b, with a harmonic mean of 22.0."]}, "run_times": {"this_property": ["r²SCAN single point with band energies (6 atoms, 448 k-points, bands at 152 k-points): 15 s on 4 vCPUs (AMD EPYC).", "r²SCAN single point with band energies, 6 runs (6 atoms, 448 k-points): from 9 s (bands at 335 k-points) to 23 s (bands at 2,290 k-points) on 16 vCPUs (AMD EPYC), summing to 74 s.", "BoltzTraP2, band interpolation and Boltzmann transport, 4 runs (6 atoms, 4 bands): from 6 s (152 irreducible k-points) to 34 s (2,290 irreducible k-points) on 4 vCPUs (AMD EPYC), summing to 55 s.", "Together these used 24 vCPU-minutes."]}}